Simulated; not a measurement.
{"formula": "MgHgTe2", "space_group": "I-42d", "property": "Raman spectrum", "method": {"name": "harmonic modes at Γ, from force constants by displacements in r²SCAN+rVV10, and Born charges and Raman tensors by perturbation theory in r²SCAN, with Placzek's formula for a powder's areas at 532 nm and 300 K, off resonance", "program": "The DFT code, with our own scripts for the modes, their symmetries and their areas", "known_error": "In our tests on 40 insulators, half of 110 measured Raman lines were met within 1.4%, and nine in ten within 7%; the line of largest area was the one that is measured strongest in 8 of 10 crystals (whose spectra we took from memory), and no efficiency was set against a measured one."}, "notes": ["Strongest means of largest area. Widths aren't calculated, and a narrow line may stand taller.", "Only a few kinds of bond are examined in naming a mode's motion, so it may also stretch others.", "Stability away from Γ wasn't calculated.", "The values leave out spin–orbit coupling.", "The remaining notes are on the crystal's structure and ground state.", "The gap in r²SCAN+rVV10 is typically 20 to 30% too narrow, by our tests.", "With spin–orbit coupling a gap in r²SCAN+rVV10 is usually too narrow, so it needn't be nearer the real one than the gap without."], "caution": "Some of these results are doubtful; see the notes after them.", "values": {"lines_allowed_by_symmetry": 13, "strongest_line_cm-1": 54, "strongest_line_percent_of_area": 59, "strongest_line_efficiency_1e-9_per_cm_per_sr": 1900, "total_efficiency_1e-9_per_cm_per_sr": 3200, "lines": [{"frequency_cm-1": 23, "symmetry": "E", "area_percent_of_strongest": null, "kinetic_energy_and_motion": "Hg 72%, Te 26%"}, {"frequency_cm-1": 37, "symmetry": "B2", "area_percent_of_strongest": null, "kinetic_energy_and_motion": "Te 52%, Hg 36%"}, {"frequency_cm-1": 38, "symmetry": "B1", "area_percent_of_strongest": null, "kinetic_energy_and_motion": "Hg 69%, Te 27%"}, {"frequency_cm-1": 54, "symmetry": "E", "area_percent_of_strongest": 100, "kinetic_energy_and_motion": "Te 66%, Hg 21%"}, {"frequency_cm-1": 107, "symmetry": "E", "area_percent_of_strongest": 14, "kinetic_energy_and_motion": "Te 53%, Hg 44%; stretches Hg–Te"}, {"frequency_cm-1": 119, "symmetry": "A1", "area_percent_of_strongest": 41, "kinetic_energy_and_motion": "Te 100%"}, {"frequency_cm-1": 125, "symmetry": "B1", "area_percent_of_strongest": 3, "kinetic_energy_and_motion": "Te 66%, Hg 31%; stretches Hg–Te"}, {"frequency_cm-1": 127, "symmetry": "B2", "area_percent_of_strongest": 5, "kinetic_energy_and_motion": "Te 77%, Hg 22%; stretches Hg–Te"}, {"frequency_cm-1": 128, "symmetry": "E", "area_percent_of_strongest": 4, "kinetic_energy_and_motion": "Te 78%, Hg 22%; stretches Hg–Te"}, {"frequency_cm-1": 242, "symmetry": "E", "area_percent_of_strongest": "<1", "kinetic_energy_and_motion": "Mg 88%; stretches Mg–Te"}, {"frequency_cm-1": 249, "symmetry": "E", "area_percent_of_strongest": "<1", "kinetic_energy_and_motion": "Mg 88%; stretches Mg–Te"}, {"frequency_cm-1": 251, "symmetry": "B2", "area_percent_of_strongest": "<1", "kinetic_energy_and_motion": "Mg 82%, Te 18%; stretches Mg–Te"}, {"frequency_cm-1": 261, "symmetry": "B1", "area_percent_of_strongest": 2, "kinetic_energy_and_motion": "Mg 92%; stretches Mg–Te"}], "optical_modes_by_where_symmetry_allows_them": {"Raman": "A1 + 3B1", "Raman and infrared": "3B2 + 6E", "neither Raman nor infrared": "2A2"}, "mean_electronic_permittivity": 7.62}, "structure": {"cell": {"a": 6.464, "c": 13.029}, "sites": [["Mg", "4a", 0, 0, 0], ["Hg", "4b", 0, 0, 0.5], ["Te", "8d", 0.2431, 0.25, 0.125]], "relaxed_in": "r²SCAN+rVV10", "starting_structure": "a calculated one from the Alexandria database"}, "ground_state": {"method": "r²SCAN+rVV10", "program": "dft", "energy_above_hull_meV_per_atom": 15, "magnetic_order": "none"}, "notes_on_the_results": {"notes": ["Its lines under 50 cm⁻¹ aren't counted among the strongest, in the shares or in the efficiencies. They lie close to the laser's own line, and their areas go nearly as the inverse square of an unsure frequency. As calculated, and in percent of the strongest line above 50 cm⁻¹, those areas are 49 at 23, 314 at 37 and under 1 at 38 cm⁻¹.", "With a least direct gap of only 1.26 eV in r²SCAN+rVV10, the Raman strengths are rough, and in our test a gap of 1.2 eV gave ZnO the wrong strongest line. They grow fast as a gap narrows, so any error in the gap shows in them, and a laser of 2.33 eV that is near the real gap, or above it, gives other strengths, by resonance.", "Polar modes are given at their transverse frequencies, with only the Raman area that is scattered within about 15 cm⁻¹ of those. Their longitudinal and oblique waves scatter at other frequencies, up to 269 cm⁻¹, and are left out of the lines, the total and the shares."]}, "run_times": {"this_property": ["r²SCAN+rVV10 finite-difference Γ-point phonons with their ground state (8 atoms, 75 k-points): 50 s on 16 vCPUs (AMD EPYC).", "r²SCAN DFPT permittivity and Born charges with their ground state (8 atoms, 75 k-points, further k-points of its own for the field's response): 27 s on 16 vCPUs (AMD EPYC).", "r²SCAN DFPT Raman tensors and χ⁽²⁾ with their ground state (8 atoms, 4×4×4 k-mesh, 7×7×7 k-mesh for the density and further k-points of its own for the field's response): 9.7 min on 16 vCPUs (AMD EPYC).", "Together these used 2.9 vCPU-hours."]}}